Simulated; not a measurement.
{"formula": "C4H12Cl2PdS2", "space_group": "P2_1/c", "property": "Bader charges", "method": {"name": "r²SCAN+rVV10, with Bader's analysis of the density", "program": "our DFT code", "known_error": "In our tests on over 100 crystals, our DFT code's and VASP's mean charges of an element differed by 0.01 e in the median, and by about 0.3 e at most, in perchlorates, where our DFT code's match a calculation with all the electrons."}, "notes": ["A Bader charge is not an oxidation state: in a salt it's usually smaller, and in an alloy it also counts how the atoms share the space.", "Our own script averages the atoms' charges, and gives any maximum of the density on a bond between two like atoms of a non-metal or metalloid to those atoms.", "The remaining notes are on the crystal's structure and ground state.", "In a crystal of molecules, the gap in r²SCAN+rVV10 was typically 35 to 45% narrower than by G₀W₀ in our tests."], "structure": {"cell": {"a": 8.326, "b": 5.886, "c": 11.051, "beta": 120.11}, "sites": [["Pd", "2a", 0, 0, 0], ["C", "4e", 0.2123, 0.0515, 0.6846], ["C", "4e", 0.3079, 0.0602, 0.3435], ["H", "4e", 0.1025, 0.5627, 0.1128], ["H", "4e", 0.2636, 0.5973, 0.8697], ["H", "4e", 0.2923, 0.5302, 0.2863], ["H", "4e", 0.3012, 0.1003, 0.6429], ["H", "4e", 0.3675, 0.1752, 0.433], ["H", "4e", 0.4051, 0.0269, 0.307], ["S", "4e", 0.1048, 0.1997, 0.2082], ["Cl", "4e", 0.2995, 0.5486, 0.5422]], "relaxed_in": "r²SCAN+rVV10", "starting_structure": "a measured one from the Crystallography Open Database"}, "values": {"mean_charges_e": {"Pd": 0.5, "C": -0.16, "H": 0.09, "S": 0.12, "Cl": -0.55}, "mean_basin_volumes_Å3": {"Pd": 19.7, "C": 10.7, "H": 6.0, "S": 19.8, "Cl": 30.1}}, "ground_state": {"method": "r²SCAN+rVV10", "program": "our DFT code", "energy_above_hull_meV_per_atom": 23, "magnetic_order": "none"}, "run_times": {"this_property": ["Our DFT code, r²SCAN+rVV10 single point with Bader charges (42 atoms, 80 k-points): 19 s on 16 vCPUs (AMD EPYC)."]}}